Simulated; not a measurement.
{"formula": "Y2Rh3Ge", "space_group": "P6_3/mmc", "property": "orbital make-up of the electronic states", "method": {"name": "r²SCAN, with Löwdin's projections of the states", "program": "our DFT code", "known_error": "In our tests on 61 crystals, our DFT code and VASP agreed within 0.05 eV on a centre and 1 point on a share nine times in ten, but another choice of orbitals often changes a share by 10 to 60% of itself, and typically moves a centre by 0.1 eV, or by 0.3 for an early metal's d and 0.7 for a metal's p."}, "notes": ["Our DFT code projects the states on free atoms' orbitals, made orthogonal by Löwdin's method, and our own script averages over energy, so counts and shares are approximate.", "A shell's centre is the mean energy of the middle 80% of its filled states, over all its element's atoms, and its marks are the means around their 10% and 90% points. Its count includes its share of the bonds, so a formally empty shell has one too.", "Energies are from the Fermi level, and states are counted down to −12 eV, or −17 for Y 4d, Ge 4s and Ge 4p. A shell may have gaps between its marks, so its centre is a mean and needn't be a level. Weight in a distant band can pull a mark far out, and the centre too.", "Densities of states are of both spins, and are converged to about 5%, except beside narrow peaks and in dips. Those at the Fermi level are averaged over about 0.1 eV, so beside a steep edge they take in its tail.", "The rest of the states lies in shells that aren't named, such as most elements' outer s, or in no orbital, as between the atoms. Most metals' empty p shells aren't projected on, so their neighbours' counts and shares take in part of that weight.", "The d shell of Y is wide enough to take in part of the neighbours' states, so its weight in the filled states and at the Fermi level can be too high."], "values": {"filled_shells": {"Y 4d": {"electrons_per_atom": 2.1, "centre_eV": -2.37, "lower_mark_eV": -5.0, "upper_mark_eV": -0.5}, "Rh 4d": {"electrons_per_atom": 8.3, "centre_eV": -2.48, "lower_mark_eV": -4.3, "upper_mark_eV": -0.9}, "Ge 4s": {"electrons_per_atom": 1.3, "centre_eV": -9.46, "lower_mark_eV": -10.0, "upper_mark_eV": -4.4}, "Ge 4p": {"electrons_per_atom": 2.7, "centre_eV": -3.83, "lower_mark_eV": -5.3, "upper_mark_eV": -0.8}}, "states_at_the_fermi_level_per_eV_per_atom": 0.67, "mean_states_per_eV_per_atom_in_ranges_from_the_fermi_level": {"−1.5 to 0 eV": 0.97, "−0.3 to 0 eV": 0.57, "0 to 0.3 eV": 0.52, "0 to 1.5 eV": 0.48}, "shares_at_the_fermi_level_percent": {"Rh 4d": 45, "Y 4d": 25, "Ge 4p": 14, "Ge 4s": 1, "the rest": 15}, "states_at_the_fermi_level_per_eV_per_atom_of_its_element": {"Y 4d": 0.5, "Rh 4d": 0.6, "Ge 4s": 0.058, "Ge 4p": 0.57}}, "structure": {"cell": {"a": 5.538, "c": 7.975}, "sites": [["Y", "4f", "1/3", "2/3", 0.0608], ["Rh", "6h", 0.8313, 0.6626, 0.25], ["Ge", "2a", 0, 0, 0]], "relaxed_in": "r²SCAN", "starting_structure": "a calculated one from the Alexandria database"}, "ground_state": {"method": "r²SCAN", "program": "our DFT code", "energy_above_hull_meV_per_atom": 27, "magnetic_order": "none"}, "notes_on_the_results": {"notes": ["Within 1.5 eV of the Fermi level the density of states, per eV and atom and averaged over about 0.1 eV, is highest (1.69) at −1.10 eV. Within 1.5 eV of the Fermi level it is lowest (0.35) at +1.00 eV.", "The remaining notes are on the crystal's structure and ground state.", "The crystal lies 27 meV per atom above another structure of this formula, one from the Materials Project in space group R-3m."]}, "run_times": {"this_property": ["Our DFT code, r²SCAN single point with density of states (12 atoms, 320 k-points, 1,764-point k-mesh for the density of states): 21 s on 16 vCPUs (Intel Xeon)."]}}